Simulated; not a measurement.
{"formula": "Ni3Rh4Ir2", "space_group": "C2/m", "property": "relaxed structure and formation energy", "method": {"name": "r²SCAN", "program": "dft", "known_error": "On magnetic metals in our tests, it missed measured formation enthalpies by 0.08 eV per atom and volumes by 2% on average. Its competing phases and elements may have used any of our builds. Put on one zero, their energies agreed within 0.13 meV per atom in nine of ten, but about one magnetic run in fifty ended in another state."}, "notes": ["A learned potential took the relaxation's first steps, and DFT finished it. No distortion of lower symmetry was looked for, except any that an order of spins or orbitals brings, so the crystal may be unstable against one.", "The values with spin–orbit coupling rest on a further run, with no atom moved and the spins started along c. All the others leave it out.", "The hull is built from a list of measured and predicted phases of these elements, in the same method. Most of those were relaxed by a learned potential and then loosely by DFT, which in a few left the potential's cell as it was.", "In our tests the cohesive energies of 22 transition metals missed by 0.4 eV per atom on average, and a compound carries its elements' errors in proportion.", "The states at the Fermi level are averaged over about 0.1 eV.", "A label such as Ni1 counts that element's sites, in the structure's order.", "The formation energy is relative to ferromagnetic fcc Ni, fcc Rh and fcc Ir.", "Our list of phases has no other structure of this formula, so none was compared.", "r²SCAN can give a metal moments that are too large, or that the real one lacks, and can choose the wrong order."], "values": {"formation_energy_eV_per_atom": 0.019, "energy_above_hull_meV_per_atom": 36, "cohesive_energy_eV_per_atom": 5.53, "band_gap_eV": 0.0, "states_at_fermi_level_per_eV_per_atom": 1.19, "unenhanced_sommerfeld_coefficient_mJ_per_K2_per_mol_of_atoms": 2.8, "density_g_per_cm3": 13.87, "volume_Å3_per_atom": 12.93, "magnetic_order": "ferromagnetic", "kind_of_order_is_decided_in_this_method": true, "net_moment_μB_per_formula_unit": 4.0, "formation_energy_with_spin_orbit_eV_per_atom": 0.011, "band_gap_with_spin_orbit_eV": 0.0, "states_at_fermi_level_with_spin_orbit_per_eV_per_atom": 1.17, "dimensions_of_bonding": 3, "is_polar": false, "nearest_neighbours_Å": {"Rh–Rh": 2.54, "Ni–Rh": 2.6, "Rh–Ir": 2.63}, "neighbours": {"Ni1": "6 Rh (4 at 2.63 and 2 at 2.68 Å) and 6 Ir at 2.64 Å [cuboctahedron]", "Ni2": "8 Rh (2 at 2.60, 4 at 2.62 and 2 at 2.63 Å), 1 Ir at 2.63 Å and 3 Ni (2 at 2.63 and 1 at 2.66 Å) [cuboctahedron]", "Rh1": "4 Rh (1 at 2.54, 2 at 2.64 and 1 at 2.68 Å), 6 Ni at 2.60 to 2.68 Å and 2 Ir at 2.66 Å [cuboctahedron]", "Rh2": "5 Ni (3 at 2.62 and 2 at 2.63 Å), 4 Ir (1 at 2.63, 2 at 2.65 and 1 at 2.66 Å) and 3 Rh (2 at 2.64 and 1 at 2.68 Å) [cuboctahedron]", "Ir": "6 Rh (1 at 2.63, 2 at 2.65 and 3 at 2.66 Å), 4 Ni (1 at 2.63 and 3 at 2.64 Å) and 2 Ir at 2.63 Å [cuboctahedron]"}, "lowest_mixture_of_other_formulas": [{"formula": "Rh2Ir", "space_group": "Immm", "share_of_atoms": 0.667, "formation_energy_eV_per_atom": -0.025, "structure_is_from": "Alexandria"}, {"formula": "Ni", "share_of_atoms": 0.333}], "energy_above_that_mixture_meV_per_atom": 36}, "structure": {"cell": {"a": 8.376, "b": 3.715, "c": 7.908, "beta": 108.89}, "sites": [["Ni", "2a", 0, 0, 0], ["Ni", "4i", 0.3324, 0, 0.4439], ["Rh", "4i", 0.0023, 0, 0.3401], ["Rh", "4i", 0.3355, 0, 0.7766], ["Ir", "4i", 0.3332, 0, 0.1121]], "relaxed_in": "r²SCAN", "before_relaxation": {"source": "a calculated one from the Alexandria database", "space_group": "C2/m", "cell": {"a": 8.457, "b": 3.761, "c": 7.963, "beta": 109.1}, "sites": [["Ni", "2a", 0, 0, 0], ["Ni", "4i", 0.3338, 0, 0.4436], ["Rh", "4i", 0.004, 0, 0.3396], ["Rh", "4i", 0.3333, 0, 0.7754], ["Ir", "4i", 0.3334, 0, 0.1119]]}}, "run_times": {"relaxation_and_ground_state": ["The learned potential PET-OMat, first guess at the structure, which DFT may not use (9 atoms): 10 s on 4 vCPUs (AMD EPYC).", "r²SCAN single point, 2 runs (9 atoms): 12 s (100 k-points, spin-polarised) and 13 s (450 k-points, light settings) on 4 vCPUs (AMD EPYC).", "r²SCAN single point, 34 runs (spin-polarised): from 9 s (9 atoms, 512 k-points, light settings) to 75 s (18 atoms, 225 k-points, light settings) on 16 vCPUs (AMD EPYC), summing to 18 min.", "r²SCAN relaxation, 3 runs (spin-polarised): from 16 s (9 atoms, 320 k-points, 5 steps) to 49 s (18 atoms, 441 k-points, 4 steps) on 16 vCPUs (AMD EPYC), summing to 99 s.", "r²SCAN single point with band energies, 2 runs (9 atoms, 882 k-points, spin-polarised): 21 s (bands at 270 k-points) and 36 s (bands at 269 k-points) on 16 vCPUs (AMD EPYC).", "r²SCAN single point with density of states (9 atoms, 180 k-points, 1,440-point k-mesh for the density of states, spin-polarised): 19 s on 16 vCPUs (AMD EPYC).", "r²SCAN+SOC single point with density of states (9 atoms, 180 k-points, 1,440-point k-mesh for the density of states): 49 s on 16 vCPUs (AMD EPYC).", "Together these used 5.8 vCPU-hours."]}}